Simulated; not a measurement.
{"formula": "Bi4O5F2", "space_group": "P2_1", "property": "electric field gradients and quadrupole couplings", "method": {"name": "r²SCAN", "program": "dft", "known_error": "In our tests on 74 crystals, 83 quadrupole couplings of various elements lay typically 10% from the measured ones, and within 25% four times in five, though small ones can be far off."}, "notes": ["The gradients are for atoms at rest. Vzz is the tensor's principal value of largest size. A coupling is the size of eQVzz/h, for the isotope's tabulated quadrupole moment Q (Stone, IAEA, INDC(NDS)-0833, 2021, and for Bi arXiv:2503.19488). A site's number counts its element's sites in the structure's order. The gradients are calculated with harder PAW data than usual, which can change the gradients at elements other than Bi by about a tenth.", "Spin–orbit coupling is left out, which can move the gradients at and beside Bi. In our tests it moved some heavy elements' by next to nothing, and Bi's in Bi₂Se₃ by over half.", "The remaining notes are on the crystal's structure and ground state.", "With spin–orbit coupling a gap in r²SCAN is usually too narrow, so it needn't be nearer the real one than the gap without."], "caution": "Some of these results are doubtful; see the notes after them.", "structure": {"cell": {"a": 12.208, "b": 5.304, "c": 12.334, "beta": 99.2}, "sites": [["Bi", "2a", 0.0634, 0.0341, 0.4275], ["Bi", "2a", 0.1062, 0.0033, 0.7311], ["Bi", "2a", 0.2607, 0.5283, 0.2404], ["Bi", "2a", 0.2451, 0.5034, 0.5961], ["Bi", "2a", 0.2681, 0.5376, 0.8895], ["Bi", "2a", 0.422, 0.0214, 0.4037], ["Bi", "2a", 0.4204, 0, 0.0631], ["Bi", "2a", 0.4282, 1.0598, 0.762], ["O", "2a", 0.0855, 0.7755, 0.5782], ["O", "2a", 0.0847, 0.2702, 0.5803], ["O", "2a", 0.2546, 0.2624, 0.7429], ["O", "2a", 0.2538, 0.76, 0.7418], ["O", "2a", 0.3884, 0.6017, 0.1449], ["O", "2a", 0.3112, 0.1516, 0.268], ["O", "2a", 0.3647, 0.6472, 0.3833], ["O", "2a", 0.4207, 0.7695, 0.9173], ["O", "2a", 0.4201, 0.2814, 0.9072], ["O", "2a", 0.4478, 0.4452, 0.6876], ["F", "2a", -0.0509, 1.0645, 0.2263], ["F", "2a", 0.1179, 0.4769, 0.3721], ["F", "2a", 0.2216, -0.0332, 0.9452], ["F", "2a", 0.2782, 0.0563, 0.53]], "relaxed_in": "r²SCAN", "starting_structure": "a calculated one from the Alexandria database"}, "values": {"sites": {"Bi1": {"Vzz_1e21_V_per_m2": -40.3, "asymmetry": 0.02, "Vzz_axis": "at 41° to its shortest bond (to O)", "isotope": "209Bi", "quadrupole_coupling_size_MHz": 412, "highest_NQR_line_MHz": 68.6}, "Bi2": {"Vzz_1e21_V_per_m2": -41.6, "asymmetry": 0.14, "Vzz_axis": "at 40° to its shortest bond (to O)", "isotope": "209Bi", "quadrupole_coupling_size_MHz": 425, "highest_NQR_line_MHz": 70.6}, "Bi3": {"Vzz_1e21_V_per_m2": -56.7, "asymmetry": 0.1, "Vzz_axis": "at 45° to its shortest bond (to O)", "isotope": "209Bi", "quadrupole_coupling_size_MHz": 579, "highest_NQR_line_MHz": 96.4}, "Bi4": {"Vzz_1e21_V_per_m2": -41.0, "asymmetry": 0.24, "Vzz_axis": "at 27° to its shortest bond (to O)", "isotope": "209Bi", "quadrupole_coupling_size_MHz": 418, "highest_NQR_line_MHz": 69.4}, "Bi5": {"Vzz_1e21_V_per_m2": -49.6, "asymmetry": 0.21, "Vzz_axis": "at 35° to its shortest bond (to O)", "isotope": "209Bi", "quadrupole_coupling_size_MHz": 506, "highest_NQR_line_MHz": 84.0}, "Bi6": {"Vzz_1e21_V_per_m2": -49.1, "asymmetry": 0.27, "Vzz_axis": "at 53° to its shortest bond (to O)", "isotope": "209Bi", "quadrupole_coupling_size_MHz": 501, "highest_NQR_line_MHz": 83.0}, "Bi7": {"Vzz_1e21_V_per_m2": -44.5, "asymmetry": 0.11, "Vzz_axis": "at 28° to its shortest bond (to O)", "isotope": "209Bi", "quadrupole_coupling_size_MHz": 454, "highest_NQR_line_MHz": 75.6}, "Bi8": {"Vzz_1e21_V_per_m2": -45.6, "asymmetry": 0.24, "Vzz_axis": "at 16° to its shortest bond (to O)", "isotope": "209Bi", "quadrupole_coupling_size_MHz": 466, "highest_NQR_line_MHz": 77.3}, "O1": {"Vzz_1e21_V_per_m2": -2.87, "asymmetry": 0.08, "isotope": "17O", "quadrupole_coupling_size_MHz": 1.78, "highest_NQR_line_MHz": 0.532}, "O2": {"Vzz_1e21_V_per_m2": 1.43, "asymmetry": 0.71, "isotope": "17O", "quadrupole_coupling_size_MHz": 0.887, "highest_NQR_line_MHz": 0.246}, "O3": {"Vzz_1e21_V_per_m2": 2.21, "asymmetry": 0.29, "isotope": "17O", "quadrupole_coupling_size_MHz": 1.37, "highest_NQR_line_MHz": 0.404}, "O4": {"Vzz_1e21_V_per_m2": -5.85, "asymmetry": 0.19, "isotope": "17O", "quadrupole_coupling_size_MHz": 3.62, "highest_NQR_line_MHz": 1.08}, "O5": {"Vzz_1e21_V_per_m2": -4.08, "asymmetry": 0.83, "isotope": "17O", "quadrupole_coupling_size_MHz": 2.52, "highest_NQR_line_MHz": 0.686}, "O6": {"Vzz_1e21_V_per_m2": 8.93, "asymmetry": 0.69, "isotope": "17O", "quadrupole_coupling_size_MHz": 5.53, "highest_NQR_line_MHz": 1.54}, "O7": {"Vzz_1e21_V_per_m2": 8.76, "asymmetry": 0.93, "isotope": "17O", "quadrupole_coupling_size_MHz": 5.42, "highest_NQR_line_MHz": 1.45}, "O8": {"Vzz_1e21_V_per_m2": -4.3, "asymmetry": 0.25, "isotope": "17O", "quadrupole_coupling_size_MHz": 2.66, "highest_NQR_line_MHz": 0.788}, "O9": {"Vzz_1e21_V_per_m2": -3.49, "asymmetry": 0.79, "isotope": "17O", "quadrupole_coupling_size_MHz": 2.16, "highest_NQR_line_MHz": 0.592}, "O10": {"Vzz_1e21_V_per_m2": 4.25, "asymmetry": 0.79, "isotope": "17O", "quadrupole_coupling_size_MHz": 2.63, "highest_NQR_line_MHz": 0.721}, "F1": {"Vzz_1e21_V_per_m2": -4.46, "asymmetry": 0.09}, "F2": {"Vzz_1e21_V_per_m2": 1.67, "asymmetry": 0.95}, "F3": {"Vzz_1e21_V_per_m2": -4.63, "asymmetry": 0.23}, "F4": {"Vzz_1e21_V_per_m2": 1.77, "asymmetry": 0.6}}}, "ground_state": {"method": "r²SCAN", "program": "dft", "energy_above_hull_meV_per_atom": 22, "magnetic_order": "none"}, "notes_on_the_results": {"notes": ["By Löwdin's projections, Bi3's p orbital along the axis of Vzz holds 0.74 electrons, and the two across it 0.51 each on average; Bi5's p orbital along the axis of Vzz holds 0.67 electrons, and the two across it 0.50 each on average; Bi6's p orbital along the axis of Vzz holds 0.73 electrons, and the two across it 0.54 each on average. These counts move charge from anions to cations, so they compare only between sites with like neighbours, and to about 0.03 electron. In our tests such counts followed large changes of a gradient, but not always those of about 10%.", "Where the asymmetry is near 1, Vzz's sign and axis say little.", "The remaining notes are on the crystal's structure and ground state.", "The crystal's relaxation moved far from the starting structure.", "The ground state's band edges weren't searched for again with spin–orbit coupling, so its gap with that may be too wide.", "Without spin–orbit coupling, a wide gap in r²SCAN of an oxide of Bi is typically within about 10% of the measured edge of absorption."]}, "run_times": {"this_property": ["r²SCAN single point with electric field gradients (44 atoms, 48 k-points, 800 eV cutoff): 2.2 min on 16 vCPUs (AMD EPYC).", "r²SCAN single point (44 atoms, 48 k-points): 1.9 min on 16 vCPUs (Intel Xeon).", "Together these used 66 vCPU-minutes."]}}